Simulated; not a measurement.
{"material": "amorphous SiO₂/largely crystalline HfO₂ with an oxide layer of 50% Ta and 50% Zr, at 10.9×10¹⁴ cations/cm²", "family": "thinner and thicker dipole layers between amorphous silica and largely crystalline hafnia", "design": {"dopant": "Ta", "codopant": "Zr", "share": 50, "cations": 12}, "added_cations_1e14_per_cm2": {"Ta": 5.44, "Zr": 5.44}, "method": "Learned potentials made this structure. NEP89 quenched the two films, and PET-MAD relaxed them, and then, with every mass set to 25 u, melted the middle of the stack at 5000 K, held it at 3200 K for 4.5 ps, cooled it to 1400 K in 9 ps and then to 100 K, and relaxed it. r²SCAN at 500 eV (PAW, Γ point, dipole correction) then relaxed it for up to 12 steps, towards 0.12 eV/Å. Atoms tagged 0 stayed where the potentials put them, and those tagged 2 moved as one body. The undoped stacks' and crystalline oxides' values were calculated beforehand in the DFT code, with the same PAW files. A threshold shift is the vacuum step of a blank, which is the same stack with a layer of HfO₂, less this stack's. The blank's layer has as many cations as this one. What HSE06 adds to the blank is taken from a blank with eight. No cell was tested for whether bonds still join the silica to the hafnia.", "check_against_measurements": "At this dose the method failed its check. With La, Al and Y, mean shifts from the blank were 0.37 V off, where predicting no shift gives 0.29, though the three came out in the measured order. From the stack with no layer, which wasn't the check's zero, they were 0.20 V off. The measured values were interpolated or scaled from other doses, and the other elements and quantities are unchecked at this one. Measured with Ta alone, in other stacks: about +0.1 V from a cap of unknown dose (Sato et al., VLSI Symposium 2008). No measured shift was compared for Zr.", "limits": "There is no silicon channel, gate metal or fixed charge, and the layer was put at the interface by hand. The potentials have no explicit long-range electrostatics. PET-MAD's energies favour large dipoles more than r²SCAN's do, so it probably exaggerates differences between layers. The slab's free faces can set its gap. The melt's height is fixed by an assumed volume for each oxide, which the added thickness mostly repeats.", "note": "This is one small glass. Its step scatters from glass to glass by 0.6 to 1.2 V, depending on the layer, so only the mean of many is a prediction. A state's shares are as the DFT code divides it among the atoms, and another division would give other shares.", "zero_of_the_shifts": "The blank only adds HfO₂ to HfO₂, which should shift nothing, yet its vacuum step lies 0.41 ± 0.05 V from that of the stack with no layer, for an unknown cause. So the zero of these shifts is unsure by about that much, and those from the blank were mostly more negative than the measured ones. This layer's mean shift is negative from the blank and positive from the stack with no layer, so the calculation doesn't show which way it moves a threshold.", "threshold_shift_of_all_cells_V": {"mean": -0.177, "standard_error": 0.065, "cells": 128, "mean_from_the_stack_with_no_layer": 0.232}, "r2SCAN": {"vacuum_step_hafnia_less_silica_eV": -1.994, "slab_gap_eV": 3.616, "highest_filled_state_shares": {"O": 0.95, "Si": 0.03, "Hf": 0.0, "Ta": 0.01, "Zr": 0.01}, "lowest_empty_state_shares": {"O": 0.35, "Si": 0.0, "Hf": 0.03, "Ta": 0.59, "Zr": 0.03}, "threshold_shift_V": 0.201, "largest_force_left_eV_per_angstrom": 0.117, "dopants": {"Ta": {"effective_coordination_number": 4.66, "oxygen_bond_angstrom": 1.915, "share_of_its_oxygens_on_Si": 0.08, "share_of_its_oxygens_on_Hf": 0.28}, "Zr": {"effective_coordination_number": 4.71, "oxygen_bond_angstrom": 2.051, "share_of_its_oxygens_on_Si": 0.31, "share_of_its_oxygens_on_Hf": 0.21}}, "Si_O_Si_bridges": 43, "oxygens_on_one_Si": 10, "O_O_bonds": 0}, "structure_from_the_learned_potentials": {"cell_angstrom": [10.5, 10.5, 31.0], "elements": "O O O O O O Si Si Si O O O Si O Si Si Si Si O O O O O Si O O O Si O O Si O O O Si O O O Si O O Si O O O O O Si Si O Si O O O O O Si O O Si O Si O Si Si Si O O Si O O O O Hf Hf O Hf Hf O O Hf O O O Hf O O O O O O O Hf O Hf O O O O O Hf Hf O O O Hf Hf Hf O Hf O Hf O O O Hf O Hf O O O O O Hf O O O O O Hf O O Hf O Hf O O O Hf O O Hf Hf O Ta Ta O O O O O O O O Zr Zr O Ta Ta O O O Zr O O Ta O O O O O Zr O O O O O O Zr Zr O O Ta", "tags": "110011000000110100011000011101011011011011000001000010111000010101010111122221121222212121222121212221222112111121121212212111122212111111112212111111111111111111111111111111111111111", "positions_angstrom": [[8.758, 4.166, 11.821], [2.828, 5.538, 10.63], [2.245, 6.961, 5.992], [9.739, 0.756, 5.206], [1.076, 1.191, 11.163], [7.565, 10.202, 9.572], [4.377, 3.445, 6.774], [8.325, 4.834, 6.554], [2.793, 5.748, 6.921], [3.972, 4.904, 6.141], [1.731, 2.239, 8.844], [9.006, 8.667, 5.533], [4.83, 0.178, 12.166], [3.532, 9.702, 12.362], [6.05, 4.673, 8.782], [8.506, 0.73, 10.388], [5.438, 9.182, 6.61], [8.047, 7.608, 6.331], [8.058, 1.578, 6.976], [8.546, 4.791, 14.87], [4.072, 7.755, 10.698], [2.16, 9.079, 7.743], [0.265, 2.458, 6.782], [9.608, 6.411, 8.565], [4.755, 3.789, 8.334], [7.027, 3.954, 9.841], [4.545, 7.568, 13.498], [0.418, 10.196, 11.324], [3.973, 8.956, 5.935], [0.331, 3.698, 10.316], [6.451, 1.424, 6.854], [9.626, 1.522, 9.483], [9.931, 7.432, 14.894], [10.213, 9.863, 7.413], [10.019, 4.834, 11.101], [0.564, 5.434, 12.169], [1.187, 9.284, 5.335], [5.438, 5.944, 9.563], [8.99, 10.251, 16.291], [9.506, 5.06, 7.667], [9.507, 6.021, 10.117], [2.146, 5.745, 12.105], [5.422, 9.258, 8.253], [1.712, 4.614, 7.392], [3.032, 2.526, 6.66], [6.487, 8.022, 6.204], [5.645, 2.652, 6.142], [3.899, 6.432, 9.759], [9.346, 2.083, 6.116], [3.34, 6.514, 8.233], [2.411, 8.58, 6.207], [6.914, 4.845, 7.401], [6.034, 9.96, 13.029], [8.411, 7.38, 7.939], [0.694, 9.407, 9.916], [7.619, 1.822, 11.179], [0.566, 2.151, 9.961], [0.404, 7.352, 8.336], [8.251, 6.157, 5.617], [1.647, 2.975, 7.415], [6.047, 0.08, 6.05], [3.656, 8.104, 12.237], [5.942, 1.275, 8.387], [7.403, 3.423, 11.317], [10.173, 9.781, 5.792], [5.984, 10.411, 9.248], [8.738, 3.546, 5.632], [5.144, 0.111, 10.583], [0.667, 8.96, 8.357], [6.343, 3.683, 12.466], [0.859, 9.517, 12.69], [1.877, 6.406, 15.506], [4.225, 1.967, 17.443], [2.048, 4.402, 24.262], [9.045, 4.396, 24.268], [0.296, 0.26, 23.97], [0.302, 6.985, 25.363], [2.182, 0.146, 20.297], [5.572, 9.423, 22.127], [7.3, 5.511, 23.983], [0.352, 8.055, 21.711], [7.3, 0.262, 23.977], [5.551, 5.842, 25.794], [0.281, 2.982, 23.779], [3.798, 1.732, 25.363], [8.994, 4.096, 22.19], [2.046, 0.592, 25.78], [2.496, 9.383, 15.544], [5.545, 3.03, 25.748], [1.938, 9.374, 22.073], [2.057, 8.285, 25.726], [3.816, 8.234, 23.775], [0.293, 1.734, 25.362], [1.986, 1.603, 21.723], [3.806, 6.988, 25.363], [7.63, 6.742, 16.985], [9.052, 8.283, 25.74], [9.014, 1.622, 21.904], [2.052, 5.846, 25.786], [2.04, 3.032, 25.729], [5.552, 9.647, 24.259], [9.103, 5.432, 20.673], [9.048, 0.587, 25.788], [3.801, 0.262, 23.968], [5.556, 8.284, 25.738], [7.184, 2.925, 21.612], [7.344, 7.972, 21.592], [5.551, 4.396, 24.271], [2.025, 0.436, 18.286], [4.016, 7.928, 21.717], [2.078, 4.125, 22.081], [5.586, 0.182, 20.504], [5.543, 0.587, 25.786], [3.794, 9.226, 20.189], [0.202, 4.187, 20.272], [7.296, 1.734, 25.37], [1.922, 1.564, 16.042], [9.047, 9.646, 24.261], [4.378, 9.671, 17.636], [9.055, 5.84, 25.792], [3.806, 2.983, 23.782], [9.118, 6.858, 22.087], [3.804, 5.509, 23.978], [1.97, 5.202, 20.26], [5.58, 1.568, 21.945], [5.212, 6.999, 18.934], [7.29, 9.456, 20.194], [9.039, 3.03, 25.746], [7.294, 2.98, 23.785], [2.05, 9.651, 24.255], [9.135, 9.412, 22.074], [0.298, 5.508, 23.977], [3.87, 2.789, 21.669], [2.536, 5.888, 18.329], [0.264, 2.68, 21.662], [7.246, 1.444, 20.066], [10.198, 10.058, 15.25], [0.111, 1.384, 19.849], [8.929, 0.253, 20.476], [3.882, 1.294, 20.148], [0.296, 8.233, 23.777], [7.304, 6.987, 25.37], [3.839, 7.788, 17.816], [7.306, 8.232, 23.78], [8.326, 6.614, 15.272], [3.776, 3.64, 17.963], [9.248, 1.357, 16.829], [7.988, 6.922, 19.808], [1.705, 3.53, 18.246], [3.092, 4.382, 16.278], [4.546, 1.64, 12.726], [3.631, 3.989, 19.969], [2.314, 6.821, 21.418], [0.155, 9.266, 20.037], [0.939, 8.732, 14.461], [0.766, 1.839, 17.58], [7.358, 2.3, 15.03], [1.333, 5.172, 16.809], [8.613, 3.262, 16.042], [7.096, 7.466, 14.252], [4.656, 7.378, 16.072], [10.387, 6.314, 17.482], [5.873, 9.073, 14.764], [5.667, 6.904, 21.662], [9.416, 9.322, 17.627], [0.045, 7.994, 18.439], [2.21, 7.357, 12.513], [5.246, 4.418, 14.848], [5.35, 4.527, 17.827], [4.808, 0.425, 15.224], [0.086, 3.707, 16.309], [3.942, 5.853, 14.78], [5.5, 4.027, 22.142], [1.727, 8.317, 17.985], [9.311, 10.351, 11.466], [7.446, 4.39, 20.12], [3.007, 4.999, 13.22], [7.529, 9.809, 15.789], [6.754, 5.771, 18.545], [5.66, 2.703, 14.012], [0.243, 6.72, 20.023], [7.913, 4.031, 17.475], [3.389, 0.337, 16.456]]}, "structure_after_r2SCAN": {"cell_angstrom": [10.5, 10.5, 31.0], "elements": "O O O O O O Si Si Si O O O Si O Si Si Si Si O O O O O Si O O O Si O O Si O O O Si O O O Si O O Si O O O O O Si Si O Si O O O O O Si O O Si O Si O Si Si Si O O Si O O O O Hf Hf O Hf Hf O O Hf O O O Hf O O O O O O O Hf O Hf O O O O O Hf Hf O O O Hf Hf Hf O Hf O Hf O O O Hf O Hf O O O O O Hf O O O O O Hf O O Hf O Hf O O O Hf O O Hf Hf O Ta Ta O O O O O O O O Zr Zr O Ta Ta O O O Zr O O Ta O O O O O Zr O O O O O O Zr Zr O O Ta", "tags": "110011000000110100011000011101011011011011000001000010111000010101010111122221121222212121222121212221222112111121121212212111122212111111112212111111111111111111111111111111111111111", "positions_angstrom": [[8.75, 4.168, 11.815], [2.835, 5.529, 10.614], [2.245, 6.961, 5.992], [9.739, 0.756, 5.206], [1.065, 1.19, 11.165], [7.541, 10.199, 9.601], [4.377, 3.445, 6.774], [8.325, 4.834, 6.554], [2.793, 5.748, 6.921], [3.972, 4.904, 6.141], [1.731, 2.239, 8.844], [9.006, 8.667, 5.533], [4.804, 0.17, 12.135], [3.519, 9.682, 12.36], [6.05, 4.673, 8.782], [8.5, 0.722, 10.399], [5.438, 9.182, 6.61], [8.047, 7.608, 6.331], [8.058, 1.578, 6.976], [8.537, 4.784, 14.785], [4.053, 7.764, 10.661], [2.16, 9.079, 7.743], [0.265, 2.458, 6.782], [9.608, 6.411, 8.565], [4.755, 3.789, 8.334], [7.03, 3.944, 9.83], [4.58, 7.541, 13.428], [0.414, 10.192, 11.32], [3.973, 8.956, 5.935], [0.311, 3.688, 10.296], [6.451, 1.424, 6.854], [9.619, 1.504, 9.482], [9.967, 7.401, 14.848], [10.213, 9.863, 7.413], [10.013, 4.824, 11.09], [0.572, 5.41, 12.157], [1.187, 9.284, 5.335], [5.441, 5.939, 9.57], [9.042, 10.232, 16.211], [9.506, 5.06, 7.667], [9.506, 6.02, 10.117], [2.154, 5.715, 12.086], [5.422, 9.258, 8.253], [1.712, 4.614, 7.392], [3.032, 2.526, 6.66], [6.487, 8.022, 6.204], [5.645, 2.652, 6.142], [3.902, 6.427, 9.745], [9.346, 2.083, 6.116], [3.34, 6.514, 8.233], [2.411, 8.58, 6.207], [6.914, 4.845, 7.401], [6.03, 9.947, 12.962], [8.411, 7.38, 7.939], [0.691, 9.409, 9.912], [7.624, 1.819, 11.195], [0.559, 2.141, 9.953], [0.404, 7.352, 8.336], [8.251, 6.157, 5.617], [1.647, 2.975, 7.415], [6.047, 0.08, 6.05], [3.66, 8.09, 12.202], [5.942, 1.275, 8.387], [7.398, 3.42, 11.308], [10.173, 9.781, 5.792], [5.97, 10.413, 9.244], [8.738, 3.546, 5.632], [5.09, 0.116, 10.552], [0.667, 8.96, 8.357], [6.32, 3.675, 12.442], [0.872, 9.479, 12.661], [1.919, 6.428, 15.438], [4.302, 1.98, 17.324], [2.135, 4.373, 24.151], [9.132, 4.367, 24.157], [0.383, 0.232, 23.86], [0.388, 6.957, 25.253], [2.29, 0.118, 20.187], [5.644, 9.404, 22.016], [7.386, 5.482, 23.872], [0.433, 8.052, 21.61], [7.386, 0.233, 23.866], [5.637, 5.813, 25.684], [0.367, 2.954, 23.668], [3.884, 1.704, 25.252], [9.08, 4.071, 22.073], [2.133, 0.564, 25.67], [2.581, 9.374, 15.459], [5.632, 3.001, 25.637], [2.027, 9.352, 21.97], [2.143, 8.257, 25.616], [3.902, 8.206, 23.664], [0.379, 1.705, 25.252], [2.055, 1.58, 21.6], [3.893, 6.959, 25.252], [7.658, 6.751, 16.905], [9.138, 8.254, 25.63], [9.098, 1.592, 21.813], [2.139, 5.817, 25.676], [2.126, 3.003, 25.618], [5.638, 9.618, 24.148], [9.188, 5.426, 20.57], [9.134, 0.559, 25.677], [3.887, 0.233, 23.858], [5.643, 8.255, 25.627], [7.266, 2.914, 21.5], [7.437, 7.96, 21.485], [5.638, 4.368, 24.16], [2.086, 0.446, 18.196], [4.114, 7.908, 21.606], [2.166, 4.103, 21.977], [5.683, 0.178, 20.4], [5.629, 0.558, 25.675], [3.86, 9.197, 20.072], [0.288, 4.188, 20.177], [7.382, 1.705, 25.259], [1.962, 1.548, 15.952], [9.134, 9.618, 24.15], [4.427, 9.663, 17.549], [9.141, 5.811, 25.681], [3.892, 2.954, 23.671], [9.197, 6.83, 21.996], [3.89, 5.481, 23.867], [2.048, 5.198, 20.164], [5.669, 1.551, 21.843], [5.256, 7.008, 18.854], [7.371, 9.45, 20.096], [9.125, 3.002, 25.635], [7.38, 2.952, 23.674], [2.136, 9.623, 24.144], [9.22, 9.391, 21.966], [0.384, 5.479, 23.866], [3.947, 2.77, 21.558], [2.601, 5.879, 18.234], [0.338, 2.66, 21.543], [7.33, 1.449, 19.964], [10.285, 10.011, 15.217], [0.146, 1.409, 19.726], [9.011, 0.25, 20.367], [3.974, 1.274, 20.052], [0.382, 8.204, 23.667], [7.39, 6.959, 25.259], [3.877, 7.786, 17.734], [7.392, 8.203, 23.669], [8.348, 6.605, 15.193], [3.822, 3.649, 17.841], [9.286, 1.339, 16.728], [8.089, 6.933, 19.696], [1.741, 3.538, 18.113], [3.118, 4.382, 16.172], [4.518, 1.627, 12.701], [3.67, 3.948, 19.849], [2.416, 6.799, 21.325], [0.236, 9.266, 19.94], [1.01, 8.669, 14.415], [0.798, 1.831, 17.473], [7.378, 2.28, 14.96], [1.354, 5.159, 16.714], [8.626, 3.259, 15.959], [7.118, 7.451, 14.163], [4.707, 7.369, 16.001], [10.428, 6.273, 17.443], [5.915, 9.047, 14.687], [5.769, 6.889, 21.555], [9.432, 9.326, 17.573], [0.068, 7.984, 18.356], [2.226, 7.326, 12.507], [5.276, 4.401, 14.822], [5.377, 4.565, 17.738], [4.87, 0.44, 15.157], [0.099, 3.703, 16.21], [3.983, 5.842, 14.706], [5.576, 4.008, 22.023], [1.745, 8.306, 17.872], [9.309, 10.343, 11.475], [7.514, 4.405, 20.033], [3.018, 4.951, 13.186], [7.588, 9.782, 15.693], [6.803, 5.779, 18.47], [5.655, 2.672, 13.984], [0.332, 6.725, 19.944], [7.935, 4.019, 17.4], [3.445, 0.336, 16.372]]}, "run_times": ["melt and quench of 2 cells with the learned potential PET-MAD, 64 runs (183 atoms): 2,191 to 5,471 s each on 4 vCPUs (AMD EPYC, Intel Xeon).", "r²SCAN relaxation, 128 runs (183 atoms): 156 to 1,100 s each on 16 vCPUs (AMD EPYC, Intel Xeon).", "HSE06 single point, 4 runs (183 atoms): 549 to 808 s each on 16 vCPUs (AMD EPYC)."]}